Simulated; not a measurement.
{"formula": "C15H19ClN2OS", "space_group": "P-1", "property": "spin–orbit splittings at the band edges", "method": {"name": "r²SCAN with spin–orbit coupling", "program": "dft", "known_error": "In our tests on 11 semiconductors with no atom heavier than tellurium, r²SCAN's split-off energies were typically 5% under the measured ones (in Carrier and Wei, arXiv:cond-mat/0403409), while its gaps are usually too narrow, and its spin splittings have had only one test against measurement (Sakano et al., arXiv:1205.3005)."}, "notes": ["The bands, and so the gap, were made self-consistent with spin–orbit coupling, with no atom moved.", "The crystal has an inversion, which with time reversal keeps every level twofold, so no band's spins are split.", "Coordinates of k are in the reciprocal axes of the conventional cell.", "The remaining notes are on the crystal's structure and ground state.", "In a crystal of molecules, the gap in r²SCAN+rVV10 was typically 35 to 45% narrower than by G₀W₀ in our tests."], "values": {"r²SCAN_gap_without_the_coupling_eV": 2.75, "r²SCAN_gap_with_the_coupling_eV": 2.75, "valence_top_at": "near k = (0.42, 0, 0.5)", "conduction_bottom_at": "Γ", "valence_spin_splitting_meV": 0, "valence_spin_splitting_coefficient_α_eV_Å": 0, "conduction_spin_splitting_meV": 0, "conduction_spin_splitting_coefficient_α_eV_Å": 0}, "structure": {"cell": {"a": 4.786, "b": 11.247, "c": 14.868, "alpha": 69.95, "beta": 84.02, "gamma": 80.98}, "sites": [["C", "2i", 0.0119, 0.0498, 0.3551], ["C", "2i", 0.0533, 0.6051, 0.0804], ["C", "2i", 0.0688, 0.1277, 0.1823], ["C", "2i", 0.1225, 0.9514, 0.8227], ["C", "2i", 0.1307, 0.1294, 0.2715], ["C", "2i", 0.1739, 0.0298, 0.6517], ["C", "2i", 0.1713, 0.3945, 0.7088], ["C", "2i", 0.2063, 0.2118, 0.0945], ["C", "2i", 0.2464, 0.03, 0.7396], ["C", "2i", 0.2684, 0.6096, 0.5944], ["C", "2i", 0.2949, 0.4671, 0.6099], ["C", "2i", 0.2853, 0.5614, 0.7731], ["C", "2i", 0.3166, 0.4191, 0.7864], ["C", "2i", 0.3486, 0.2277, 0.9274], ["C", "2i", 0.4068, 0.6339, 0.6735], ["H", "2i", 0.0216, 0.5351, 0.0484], ["H", "2i", 0.0564, 0.5741, 0.286], ["H", "2i", 0.0438, 0.6489, 0.5944], ["H", "2i", 0.0649, 0.0495, 0.4242], ["H", "2i", 0.0617, 0.5987, 0.7802], ["H", "2i", 0.1581, 0.681, 0.0286], ["H", "2i", 0.1784, 0.9514, 0.8916], ["H", "2i", 0.1891, 0.5575, 0.1402], ["H", "2i", 0.1904, 0.4496, 0.5544], ["H", "2i", 0.1968, 0.292, 0.7211], ["H", "2i", 0.2789, 0.0657, 0.0383], ["H", "2i", 0.2772, 0.1921, 0.2745], ["H", "2i", 0.3622, 0.6603, 0.5241], ["H", "2i", 0.3974, 0.09, 0.7438], ["H", "2i", 0.3781, 0.736, 0.6632], ["H", "2i", 0.392, 0.5773, 0.8289], ["H", "2i", 0.3643, 0.3958, 0.3314], ["H", "2i", 0.5194, 0.4295, 0.6036], ["H", "2i", 0.459, 0.6166, 0.2195], ["O", "2i", 0.2791, 0.3135, 0.0891], ["N", "2i", 0.2148, 0.3431, 0.8828], ["N", "2i", 0.245, 0.1635, 0.0194], ["S", "2i", 0.3728, 0.8463, 0.1213], ["Cl", "2i", 0.3223, 0.1321, 0.5478]], "relaxed_in": "r²SCAN+rVV10", "starting_structure": "a measured one from the Crystallography Open Database"}, "ground_state": {"method": "r²SCAN+rVV10", "program": "dft", "energy_above_hull_meV_per_atom": 174, "magnetic_order": "none"}, "notes_on_the_results": {"notes": ["Without the coupling, neither edge is a threefold level that lies clear of the other bands, so no split-off energy is given.", "The remaining notes are on the crystal's structure and ground state.", "Its volume ends 7% smaller than in the measured structure from which it began. The calculation leaves out thermal and zero-point expansion."]}, "run_times": {"this_property": ["r²SCAN single point, 2 runs (78 atoms): 8 s (16 k-points) and 22 s (60 k-points) on 16 vCPUs (AMD EPYC).", "r²SCAN single point with band energies, 2 runs (78 atoms, 16 k-points): 12 s (bands at 22 k-points) and 35 s (bands at 79 k-points) on 16 vCPUs (AMD EPYC).", "r²SCAN+SOC single point with band energies (78 atoms, 16 k-points, with a search for the band edges over many further k-points): 24 s on 16 vCPUs (AMD EPYC).", "Together these used 27 vCPU-minutes."]}}